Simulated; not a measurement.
{"formula": "NbSbO4", "space_group": "Pna2_1", "property": "lattice thermal conductivity", "of": {"temperature_K": 600}, "method": {"name": "the phonons' Boltzmann equation with three-phonon, four-phonon and isotope scattering, and wave-like tunnelling between branches, on forces from r²SCAN", "program": "The DFT code, phono3py 4.13 and FourPhonon 1.3, with our own scripts for the force constants", "known_error": "In our test of r²SCAN near 300 K on 7 crystals with such strongly damped phonons, it was typically a factor of 1.4 from the measured value, and mostly too low."}, "notes": ["The conductivity is a mean over directions, for the perfect lattice as it is at 0 K, whether or not that survives to this temperature.", "The force constants were fitted to the forces in 70 randomly displaced supercells, with Born charges found by perturbation theory with r²SCAN.", "The strongest bonds set the cubic forces' share, which says little of a loosely held atom.", "The carriers' medians are weighted by the heat that each mode carries, and that of the free path needn't be the product of the other two. These medians follow whichever modes still carry the heat, so more scattering can raise them.", "Branches are counted from the lowest at each wavevector.", "The phonons' mesh has 243 wavevectors, and a listed mode's share of the heat is that of all its equivalent wavevectors together. The modes nearest Γ also stand for the longer waves that the mesh misses, so their shares, and those of the lowest frequencies, depend on the mesh. The four-phonon rates are sampled at random, so the lifetime and share of a mode that is scattered mostly that way can be far off.", "Tunnelling between branches is in the conductivity, and is left out of the shares of the heat and of the medians.", "The grains' walls are taken to scatter every phonon. The values by axis within one grain have the bulk crystal's tunnelling.", "Wavevectors q are in the reciprocal axes of the conventional cell.", "The values leave out spin–orbit coupling.", "The remaining notes are on the crystal's structure and ground state.", "The gap in r²SCAN is typically 20 to 30% too narrow, by our tests."], "caution": "Some of these results are doubtful; see the notes after them.", "structure": {"cell": {"a": 5.567, "b": 4.93, "c": 11.915}, "sites": [["Nb", "4a", 0.1066, 0.014, 0], ["Sb", "4a", 0.0405, 0.4521, 0.253], ["O", "4a", 0.0768, 0.7025, 0.4361], ["O", "4a", 0.138, 0.2188, 0.5373], ["O", "4a", 0.1474, 0.8343, 0.8359], ["O", "4a", 0.1729, 0.1667, 0.1462]], "relaxed_in": "r²SCAN", "starting_structure": "a measured one from the Crystallography Open Database"}, "values": {"conductivity_W_per_m_K": 1.5, "conductivity_by_axis_W_per_m_K": {"a": 1.7, "b": 1.2, "c": 1.5}, "isotopically_pure_conductivity_W_per_m_K": 1.5, "conductivity_in_100_nm_grains_W_per_m_K": 1.4, "conductivity_by_axis_within_one_100_nm_grain_W_per_m_K": {"a": 1.6, "b": 1.2, "c": 1.5}, "frequency_below_which_heat_is_carried_in_100_nm_grains_cm-1": {"50%": 69, "90%": 417}, "percent_of_heat_by_the_lowest_three_branches_in_100_nm_grains": 46, "lattice_thermal_diffusivity_mm2_per_s": 0.52, "isochoric_heat_capacity_MJ_per_m3_K": 2.82, "heat_carriers": {"median_free_path_nm": 1.8, "median_speed_km_per_s": 2.1, "median_lifetime_ps": 1.1, "percent_of_heat_capacity_that_carries_half_the_heat": 2.0}, "frequency_below_which_heat_is_carried_cm-1": {"50%": 62, "90%": 401}, "percent_of_heat_by_frequency_cm-1": {"0 to 100": 61, "100 to 200": 14, "200 to 300": 10, "300 to 400": 5, "400 to 500": 2, "500 to 600": 2, "600 to 700": 3, "over 700": 4}, "percent_of_heat_by_branch": {"1": 15, "2": 25, "3": 10, "4": 3, "5": 4, "6": 1, "7 to 72": 42}, "modes_that_carry_the_most_heat": [{"branch": 3, "at": "q = (1/9, 0, 0)", "equivalent_wavevectors": 2, "frequency_cm-1": 36, "speed_km_per_s": 5.1, "lifetime_ps": 7.5, "percent_of_heat": 4.8}, {"branch": 2, "at": "q = (1/9, 0, 1/3)", "equivalent_wavevectors": 4, "frequency_cm-1": 38, "speed_km_per_s": 3.3, "lifetime_ps": 6.6, "percent_of_heat": 4.3}, {"branch": 2, "at": "q = (0, 0, 1/3)", "equivalent_wavevectors": 2, "frequency_cm-1": 27, "speed_km_per_s": 2.7, "lifetime_ps": 11, "percent_of_heat": 3.4}, {"branch": 2, "at": "q = (0, 1/9, 1/3)", "equivalent_wavevectors": 4, "frequency_cm-1": 36, "speed_km_per_s": 3.0, "lifetime_ps": 5.2, "percent_of_heat": 2.8}, {"branch": 1, "at": "q = (1/9, 1/9, 1/3)", "equivalent_wavevectors": 8, "frequency_cm-1": 37, "speed_km_per_s": 2.5, "lifetime_ps": 3.3, "percent_of_heat": 2.0}, {"branch": 2, "at": "q = (0, 1/9, 0)", "equivalent_wavevectors": 2, "frequency_cm-1": 22, "speed_km_per_s": 3.3, "lifetime_ps": 6.3, "percent_of_heat": 2.0}, {"branch": 2, "at": "q = (1/9, 1/9, 1/3)", "equivalent_wavevectors": 8, "frequency_cm-1": 43, "speed_km_per_s": 3.1, "lifetime_ps": 2.0, "percent_of_heat": 1.9}, {"branch": 2, "at": "q = (2/9, 0, 1/3)", "equivalent_wavevectors": 4, "frequency_cm-1": 52, "speed_km_per_s": 3.2, "lifetime_ps": 3.9, "percent_of_heat": 1.7}], "heat_capacity_weighted_anharmonic_linewidth_percent_of_frequency": 7.9, "cubic_forces_at_classical_thermal_displacements_percent_of_harmonic": 20, "four_phonon_percent_of_heat_carrying_phonons_scattering": 24, "tunnelling_percent_of_conductivity": 58}, "ground_state": {"method": "r²SCAN", "program": "dft", "energy_above_hull_meV_per_atom": 0, "magnetic_order": "none"}, "notes_on_the_results": {"notes": ["The conductivity would be 16% higher without four-phonon scattering, and unchanged in the relaxation-time approximation.", "Our own correction for the longest sound waves, which phono3py's mesh samples poorly, gives 5% of the conductivity.", "Tunnelling isn't calculated again for the mean values without four-phonon scattering, with one isotope of each element and in grains, but is held at 0.86 W/(m K).", "By the fitted force constants, the lowest optical mode at Γ is 48 cm⁻¹, moving the atoms mostly along a, with 62% of its kinetic energy on Sb, 19% on Nb and 19% on O; and the lowest mode of the waves that double the cell, at q = (0, 0, 1/2), is 35 cm⁻¹, moving the atoms mostly along b, with 47% of its kinetic energy on Sb, 31% on Nb and 22% on O. Under 40 cm⁻¹ the fit can be off by tens of cm⁻¹, and can hide a weak instability.", "At 600 K its phonons are strongly damped. Heat then also shifts their frequencies, which is left out, and can change the value by a third or more.", "A separate calculation of its harmonic spectrum, by frozen waves, found no imaginary mode at its own wavevectors."]}, "run_times": {"this_property": ["Drawing of randomly displaced supercells: 2 s on 4 vCPUs (Intel Xeon).", "r²SCAN single point, 72 runs: from 9 s (72 atoms, 4 k-points) to 48 s (120 atoms, 2×2×2 k-mesh) on 16 vCPUs (AMD EPYC), summing to 19 min.", "r²SCAN single point, 2 runs (72 atoms, 3 k-points): 18 s each on 4 vCPUs (AMD EPYC).", "r²SCAN DFPT permittivity and Born charges with their ground state (24 atoms, 24 k-points, further k-points of its own for the field's response): 39 s on 16 vCPUs (AMD EPYC).", "phono3py and FourPhonon, phonon Boltzmann transport with three-phonon scattering and randomly sampled four-phonon processes, after a fit of force constants to given forces (24 atoms, 243 three-phonon q-points): 7.3 min on 16 vCPUs (Intel Xeon).", "Together these used 7.4 vCPU-hours."]}}